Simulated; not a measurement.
{"formula": "GaAl2P3", "space_group": "Cc", "property": "surface energy and band edges", "of": {"face": "(1 1 0)", "terminations": ["half a plane of Ga, with P at 0.69 Å and Ga at 0.92 Å beneath it as cut", "half a plane of Ga, with P at 0.23 Å and Al at 0.93 Å beneath it as cut"]}, "method": {"name": "r²SCAN on a slab", "program": "dft"}, "notes": ["The cut leaves half of one plane on each side, and a face that ends in a whole plane can have very different values.", "The cut breaks 6.8 Ga–P (2.37 Å) and 4.5 Al–P (2.37 Å) bonds per nm², for the two new faces together.", "The slab's two sides differ, so its energy and stress are their means, and any pair of numbers is in the order of the terminations.", "The slab is bare and stoichiometric. A learned potential (PET-OMat) chose its cut.", "The remaining notes are on the crystal's structure and ground state.", "The gap in r²SCAN is typically 20 to 30% too narrow, by our tests."], "caution": "Some of these results are doubtful; see the notes after them.", "structure": {"cell": {"a": 6.702, "b": 11.606, "c": 6.701, "beta": 109.48}, "sites": [["Ga", "4a", 0, 0.083, 0], ["Al", "4a", 0.0002, 0.2499, 0.5001], ["Al", "4a", 0.4996, 0.0834, 0.5], ["P", "4a", 0.3749, 0.4168, 0.1252], ["P", "4a", 0.3752, 0.2503, 0.6251], ["P", "4a", 0.3749, 0.0834, 0.125]], "relaxed_in": "r²SCAN", "starting_structure": "a calculated one from the Alexandria database", "slab": {"atoms": 72, "thickness_A": 16.6, "surface_cell": {"a": 6.7, "b": 13.4, "gamma": 99.6}}}, "values": {"mean_surface_energy_J_per_m2": null, "ionisation_energy_eV": null, "electron_affinity_eV": null}, "ground_state": {"method": "r²SCAN", "program": "dft", "energy_above_hull_meV_per_atom": 3, "magnetic_order": "none"}, "notes_on_the_results": {"notes": ["As cut, the slab has an electric field inside, from a polar cut or from charge that passes between its sides, and it wasn't relaxed. Another termination of this face needn't have one. Such a field tilts a slab's levels, and makes its energy depend on its thickness. So its figures are unreliable, and none is given as a value."], "on_the_method": {"known_error": "None applies, since it gives no value."}}, "run_times": {"this_property": ["The learned potential PET-OMat, first guess at the structure, which DFT may not use (12 atoms): 8 s on 4 vCPUs (Intel Xeon).", "The learned potential PET-OMat, screening and relaxations of candidate slabs, 5 runs (at most 128 atoms): from 28 s (1 face) to 4.1 min (15 faces) on 16 vCPUs (AMD EPYC), summing to 7.4 min.", "r²SCAN relaxation in a fixed cell, 2 runs (cell with vacuum, 4 steps): 37 s (24 atoms, 9 k-points) and 2.8 min (72 atoms, 4 k-points) on 4 vCPUs (Intel Xeon).", "r²SCAN relaxation in a fixed cell, 4 runs (cell with vacuum, 4 steps): from 17 s (36 atoms, 9 k-points) to 55 s (108 atoms, 4 k-points) on 16 vCPUs (AMD EPYC), summing to 2.1 min.", "r²SCAN single point, 11 runs: from 9 s (12 atoms, 45 k-points) to 1.8 min (72 atoms, 6 k-points, cell with vacuum) on 4 vCPUs, summing to 4.9 min.", "r²SCAN single point, 15 runs: from 14 s (36 atoms, 9 k-points, cell with vacuum) to 2.4 min (72 atoms, 45 k-points, cell with vacuum) on 16 vCPUs (AMD EPYC), summing to 13 min.", "r²SCAN single point with band energies, 3 runs (cell with vacuum): from 25 s (36 atoms, 9 k-points, bands at 20 k-points) to 1.9 min (108 atoms, 6 k-points, bands at 11 k-points) on 16 vCPUs (AMD EPYC), summing to 4.0 min.", "r²SCAN single point with band energies, 2 runs (12 atoms, bands at 1 k-point): 5 s (3×3×3 k-mesh) and 6 s (36 k-points) on 4 vCPUs (AMD EPYC).", "HSE06 single point with band energies (12 atoms, 36 k-points, bands at 2 k-points): 14 s on 16 vCPUs (AMD EPYC).", "HSE06 single point, 3 runs (cell with vacuum): from 62 s (24 atoms, 4 k-points) to 26 min (72 atoms, 4 k-points) on 16 vCPUs (AMD EPYC), summing to 36 min.", "Together these used 17 vCPU-hours.", "These runs were for 7 cuts of its faces together."]}}